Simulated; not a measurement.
{"formula": "Fr3CoCl5", "space_group": "I4/mcm", "property": "relaxed structure and formation energy", "method": {"name": "r²SCAN+U+rVV10 (U = 2.3 eV on Co)", "program": "dft", "known_error": "On oxides and halides with a U in our tests, it missed measured formation enthalpies by 0.03 eV per atom and volumes by 2% on average."}, "notes": ["DFT took every step of the relaxation. No distortion of lower symmetry was looked for, except any that an order of spins or orbitals brings, so the crystal may be unstable against one.", "The values with spin–orbit coupling rest on a further run, with no atom moved and the spins started along c. All the others leave it out.", "The hull is built from a list of measured and predicted phases of these elements, in the same method. Most of those were relaxed by a learned potential and then loosely by DFT, which in a few left the potential's cell as it was.", "The energies of the metals with a U, and of O₂, F₂ and Cl₂, each have a shift that is fitted to measured formation enthalpies.", "A label such as Fr1 counts that element's sites, in the structure's order.", "The formation energy is relative to bcc Fr (a calculated form, as the solid has never been made), Co's fitted energy and Cl₂'s fitted energy.", "Our list of phases has no other structure of this formula, so none was compared.", "Nearly all the compounds of Fr from which the hull is built are copies of like elements' compounds, so a missing competing phase is likelier than usual.", "Francium has no stable isotope, so this crystal is radioactive.", "In our tests on five chlorides and bromides, the gap in r²SCAN with a U was up to 1.5 eV too narrow.", "r²SCAN+U+rVV10 can choose the wrong magnetic order, or give one to a crystal that really has none."], "caution": "Some of these results are doubtful; see the notes after them.", "structure": {"cell": {"a": 9.271, "c": 14.604}, "sites": [["Fr", "4a", 0, 0, 0.25], ["Fr", "8h", 0.162, 0.662, 0], ["Co", "4b", 0, 0.5, 0.25], ["Cl", "4c", 0, 0, 0], ["Cl", "16l", 0.1411, 0.6411, 0.3402]], "relaxed_in": "r²SCAN+U+rVV10 (U = 2.3 eV on Co)", "before_relaxation": {"source": "a guess, made by putting other elements into another crystal's structure, with its cell estimated from like compounds, by learned potentials and a fit to DFT's volumes", "space_group": "I4/mcm", "cell": {"a": 9.462, "c": 14.729}, "sites": [["Fr", "4a", 0, 0, 0.25], ["Fr", "8h", 0.1651, 0.6651, 0], ["Co", "4b", 0, 0.5, 0.25], ["Cl", "4c", 0, 0, 0], ["Cl", "16l", 0.1374, 0.6374, 0.3427]]}}, "values": {"formation_energy_eV_per_atom": -1.877, "energy_above_hull_meV_per_atom": 0, "band_gap_eV": 3.62, "gap_is_direct": false, "least_direct_gap_eV": 3.64, "density_g_per_cm3": 4.79, "volume_Å3_per_atom": 34.87, "magnetic_order": "ferromagnetic", "kind_of_order_is_decided_in_this_method": false, "net_moment_μB_per_formula_unit": 3.0, "formation_energy_with_spin_orbit_eV_per_atom": -1.877, "band_gap_with_spin_orbit_eV": 3.56, "dimensions_of_bonding": 3, "is_polar": false, "nearest_neighbours_Å": {"Co–Cl": 2.27, "Fr–Cl": 3.47}, "neighbours": {"Fr1": "10 Cl (2 at 3.65 and 8 at 3.81 Å)", "Fr2": "8 Cl (2 at 3.47, 2 at 3.48 and 4 at 3.66 Å)", "Co": "4 Cl at 2.27 Å [CoCl₄ tetrahedron]", "Cl1": "6 Fr (4 at 3.47 and 2 at 3.65 Å)", "Cl2": "1 Co at 2.27 Å and 5 Fr (1 at 3.48, 2 at 3.66 and 2 at 3.81 Å)"}, "lowest_mixture_of_other_formulas": [{"formula": "Fr2CoCl4", "space_group": "Pnma", "share_of_atoms": 0.778, "formation_energy_eV_per_atom": -1.782, "structure_is_by_analogy": true}, {"formula": "FrCl", "space_group": "Pm-3m", "share_of_atoms": 0.222, "formation_energy_eV_per_atom": -2.21, "structure_is_by_analogy": true}], "energy_above_that_mixture_meV_per_atom": 0}, "notes_on_the_results": {"notes": ["The lowest orders that were compared lie within 1 meV per magnetic atom of each other, so in this method the crystal would order only below about 10 K, if at all, unless other pairs of spins couple more strongly.", "The relaxed crystal is itself among the listed phases, one built by analogy with a form of Cs₃CoCl₅.", "The magnetic order is undecided, since the lowest states are too close to rank with confidence.", "The gap depends on the order: in r²SCAN+U+rVV10 and on the same k-points, another state, with opposed spins and no net moment, has a gap that is 0.09 eV wider.", "Occupations of the d shells' natural orbitals, out of 1 for each spin, with U = 2.3 eV on Co: Co, majority 1.00 × 5 and minority 0.99 × 2, 0.11 × 3.", "The electrons with a U may settle in several states, and this is the lowest that a search found in this cell.", "The band gap is indirect, from the zone-boundary point k = (0.5, 0.5, 0) to the zone-boundary point k = (0, 0, 1). Both edges of the gap belong to the minority spin. The least direct gap within one spin lies at the zone-boundary point k = (0.5, 0.5, 0). Here k is in the reciprocal axes of the conventional cell."]}, "run_times": {"relaxation_and_ground_state": ["r²SCAN+U+rVV10 single point, 9 runs (18 atoms): from 48 s (2×2×2 k-mesh, spin-polarised, light settings) to 1.8 min (32 k-points, spin-polarised, light settings) on 4 vCPUs (Intel Xeon), summing to 13 min.", "r²SCAN+U+rVV10 single point, 9 runs (spin-polarised): from 28 s (36 atoms, 8 k-points, light settings) to 2.8 min (36 atoms, 32 k-points) on 16 vCPUs (Intel Xeon), summing to 12 min.", "r²SCAN+U+rVV10 search for the lowest filling of the orbitals, 2 runs (18 atoms, 9 k-points, spin-polarised, light settings): 69 s to 4.1 min each on 4 vCPUs (Intel Xeon).", "r²SCAN+U+rVV10 relaxation (18 atoms, 16 k-points, spin-polarised, 9 steps): 4.4 min on 16 vCPUs (Intel Xeon).", "r²SCAN+U+rVV10 single point with band energies, 3 runs (18 atoms, spin-polarised): from 56 s (16 k-points, bands at 14 k-points) to 87 s (4×4×4 k-mesh, bands at 27 k-points) on 16 vCPUs (Intel Xeon), summing to 3.5 min.", "r²SCAN+U+rVV10+SOC single point with band energies (18 atoms, 16 k-points, bands at 14 k-points): 5.2 min on 16 vCPUs (Intel Xeon).", "Together these used 7.8 vCPU-hours."]}}